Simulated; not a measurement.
{"material": "amorphous SiO₂/largely crystalline HfO₂ with an oxide layer of 75% In and 25% Ca", "family": "dipole layers between amorphous silica and largely crystalline hafnia", "design": {"dopant": "Ca", "codopant": "In", "share": 75}, "added_cations_1e14_per_cm2": {"Ca": 1.81, "In": 5.44}, "method": "Learned potentials made this structure. NEP89 quenched the two films, and PET-MAD relaxed them, and then, with every mass set to 25 u, melted the middle of the stack at 5000 K, held it at 3200 K for 4.5 ps, cooled it to 1400 K in 9 ps and then to 100 K, and relaxed it. r²SCAN at 500 eV (PAW, Γ point, dipole correction) then relaxed it for up to 12 steps, towards 0.12 eV/Å. Atoms tagged 0 stayed where the potentials put them, and those tagged 2 moved as one body. The undoped stacks' and crystalline oxides' values were calculated beforehand in the DFT code, with the same PAW files. A threshold shift is the vacuum step of a blank, which is the same stack with a layer of HfO₂, less this stack's.", "check_against_measurements": "This method missed its check: for six elements, differences between mean shifts were 0.32 V off, where 0.25 was allowed and predicting no change gives 0.44. That supports a large change's direction, and not its size. The other quantities are unchecked. No measured shift was compared for Ca. No measured shift was compared for In.", "limits": "There is no silicon channel, gate metal or fixed charge, and the layer was put at the interface by hand. The potentials have no explicit long-range electrostatics. PET-MAD's energies favour large dipoles more than r²SCAN's do, so it probably exaggerates differences between layers. The slab's free faces can set its gap. The melt's height is fixed by an assumed volume for each oxide, which the added thickness mostly repeats.", "note": "This is one small glass. Its step scatters from glass to glass by 0.6 to 1.2 V, depending on the layer, so only the mean of many is a prediction. A state's shares are as the DFT code divides it among the atoms, and another division would give other shares.", "zero_of_the_shifts": "The blank only adds HfO₂ to HfO₂, which should shift nothing, yet its vacuum step lies 0.26 ± 0.05 V from that of the stack with no layer, for an unknown cause. So the zero of these shifts is unsure by about that much, and those from the blank were mostly more negative than the measured ones.", "threshold_shift_of_all_cells_V": {"mean": -0.485, "standard_error": 0.079, "cells": 127, "mean_from_the_stack_with_no_layer": -0.219}, "r2SCAN": {"vacuum_step_hafnia_less_silica_eV": -1.272, "slab_gap_eV": 2.586, "highest_filled_state_shares": {"O": 0.96, "Si": 0.02, "Hf": 0.0, "In": 0.01, "Ca": 0.01}, "lowest_empty_state_shares": {"O": 0.53, "Si": 0.03, "Hf": 0.03, "In": 0.39, "Ca": 0.01}, "threshold_shift_V": 0.127, "largest_force_left_eV_per_angstrom": 0.113, "dopants": {"Ca": {"effective_coordination_number": 4.48, "oxygen_bond_angstrom": 2.358, "share_of_its_oxygens_on_Si": 0.4, "share_of_its_oxygens_on_Hf": 0.6}, "In": {"effective_coordination_number": 4.9, "oxygen_bond_angstrom": 2.151, "share_of_its_oxygens_on_Si": 0.52, "share_of_its_oxygens_on_Hf": 0.52}}, "Si_O_Si_bridges": 42, "oxygens_on_one_Si": 13, "O_O_bonds": 0}, "structure_from_the_learned_potentials": {"cell_angstrom": [10.5, 10.5, 29.0], "elements": "O O O O O O O O O Si O O Si Si O Si Si Si O O O O O O O Si O O O O O Si O O O O O O O O O O Si Si Si O Si O O O Si O O O Si Si O O Si Si Si O Si O Si Si O O Si O Si Si O Hf O O Hf Hf Hf O O Hf Hf O O O O Hf O O O O Hf Hf Hf Hf Hf O O O O Hf Hf O O O Hf O Hf O O O Hf Hf O O Hf O O Hf O Hf O O O Hf Hf O O O O O O Hf O O O O O O O O O O O In O Ca O In In O In In O Ca O O O O In O O", "tags": "0110111011010100010100100010011100100001110011011111110100010000010011112111221212211112112211111122211222221222112122222212122111112212221211111111111111111111111", "positions_angstrom": [[2.528, 2.356, 7.85], [3.236, 5.805, 12.827], [10.416, 0.299, 10.639], [9.384, 2.866, 5.577], [1.281, 2.353, 10.2], [8.622, 4.17, 11.96], [7.058, 3.012, 19.235], [5.701, 1.542, 8.235], [4.527, 1.267, 10.462], [1.834, 8.195, 9.898], [9.777, 0.232, 5.847], [0.537, 5.462, 12.003], [1.121, 2.605, 8.624], [5.597, 4.077, 14.193], [4.651, 5.591, 5.307], [5.046, 5.304, 8.462], [5.757, 1.38, 6.622], [9.746, 9.522, 9.88], [10.267, 6.33, 7.663], [4.47, 7.628, 17.8], [6.161, 8.542, 7.965], [0.676, 4.146, 8.467], [2.222, 7.363, 11.2], [8.3, 8.687, 6.295], [2.06, 7.514, 8.448], [2.782, 2.344, 6.231], [2.547, 9.655, 9.888], [6.246, 7.569, 5.522], [6.214, 5.723, 7.43], [8.509, 9.328, 11.025], [0.204, 8.273, 10.046], [9.492, 5.454, 11.5], [2.756, 3.814, 5.544], [6.211, 10.37, 6.148], [6.927, 2.423, 10.59], [10.495, 1.789, 7.783], [9.468, 9.701, 8.301], [2.093, 6.323, 6.138], [4.251, 1.66, 6.009], [5.014, 9.282, 10.078], [0.31, 1.581, 12.749], [6.936, 7.466, 10.265], [6.706, 8.83, 6.468], [8.045, 3.649, 6.164], [3.837, 10.244, 10.799], [5.69, 5.188, 18.139], [3.29, 5.213, 6.126], [6.081, 3.836, 12.65], [2.537, 0.709, 11.816], [4.765, 6.658, 9.325], [7.379, 3.106, 12.022], [5.279, 3.922, 9.353], [3.988, 9.376, 12.259], [8.786, 6.835, 12.023], [1.117, 7.121, 7.177], [7.095, 4.567, 18.778], [1.428, 1.684, 5.583], [7.371, 4.934, 5.335], [9.78, 4.975, 8.429], [1.088, 1.276, 11.382], [6.162, 5.963, 5.824], [6.855, 2.518, 6.187], [9.676, 9.382, 6.731], [8.59, 4.231, 7.604], [10.389, 1.69, 6.151], [5.674, 8.017, 9.393], [3.717, 4.89, 7.656], [0.492, 8.458, 6.485], [7.696, 7.932, 11.596], [9.329, 5.407, 9.891], [5.552, 2.302, 9.674], [1.763, 6.475, 12.535], [3.536, 9.126, 23.693], [3.564, 4.229, 18.284], [3.596, 5.538, 19.936], [4.766, 2.517, 17.699], [1.788, 2.726, 23.262], [1.788, 7.975, 23.26], [0.054, 4.074, 18.011], [7.039, 6.685, 23.629], [1.95, 2.939, 17.823], [3.537, 5.311, 22.162], [5.288, 7.974, 23.261], [4.174, 3.286, 14.426], [1.72, 5.429, 18.172], [8.513, 5.175, 18.183], [6.914, 8.021, 19.396], [0.041, 0.061, 22.162], [8.968, 0.114, 18.005], [9.061, 8.13, 17.958], [0.035, 3.876, 23.686], [5.286, 9.441, 21.873], [1.858, 1.692, 19.534], [5.243, 1.49, 19.44], [5.213, 6.909, 19.56], [6.598, 9.438, 14.722], [8.862, 1.65, 19.36], [9.202, 2.638, 17.561], [0.038, 6.687, 23.629], [3.539, 1.436, 23.635], [1.788, 4.19, 21.871], [7.229, 9.484, 17.892], [1.726, 6.826, 19.586], [8.79, 9.445, 21.869], [1.79, 1.463, 21.681], [8.791, 6.716, 21.674], [8.788, 2.724, 23.255], [0.038, 9.128, 23.686], [0.091, 9.425, 18.516], [7.035, 3.874, 23.682], [5.284, 1.462, 21.675], [7.039, 1.435, 23.626], [8.832, 6.888, 19.529], [3.412, 9.359, 18.45], [5.288, 6.713, 21.677], [6.882, 0.375, 16.306], [5.286, 2.724, 23.256], [8.787, 4.193, 21.867], [8.793, 1.465, 21.673], [0.037, 5.31, 22.16], [1.79, 6.712, 21.677], [7.038, 0.058, 22.16], [0.614, 4.28, 15.971], [3.538, 3.877, 23.688], [1.791, 0.14, 18.162], [7.037, 5.31, 22.16], [3.538, 0.059, 22.166], [4.659, 8.316, 14.808], [1.674, 8.125, 17.896], [6.82, 8.223, 16.354], [3.467, 8.102, 19.987], [3.541, 0.294, 20.013], [1.79, 9.439, 21.869], [8.789, 7.977, 23.257], [7.096, 0.475, 19.86], [3.537, 6.685, 23.632], [0.038, 1.435, 23.632], [5.285, 4.191, 21.866], [0.016, 0.325, 20.028], [7.038, 9.126, 23.686], [3.549, 5.091, 16.398], [0.113, 2.828, 19.662], [10.448, 5.566, 19.929], [5.39, 0.46, 14.181], [1.328, 7.251, 13.862], [4.582, 7.346, 12.988], [5.664, 5.705, 14.368], [8.386, 1.925, 15.493], [3.582, 2.808, 19.852], [5.179, 6.672, 16.116], [2.369, 3.244, 15.554], [8.468, 9.982, 14.244], [9.107, 0.389, 12.589], [5.166, 1.73, 15.831], [7.043, 5.57, 20.101], [1.634, 6.431, 15.932], [6.578, 3.297, 15.267], [7.893, 1.952, 13.023], [2.919, 1.188, 15.457], [0.071, 8.076, 19.987], [3.383, 0.176, 13.747], [5.211, 10.276, 18.196], [6.665, 8.268, 12.799]]}, "structure_after_r2SCAN": {"cell_angstrom": [10.5, 10.5, 29.0], "elements": "O O O O O O O O O Si O O Si Si O Si Si Si O O O O O O O Si O O O O O Si O O O O O O O O O O Si Si Si O Si O O O Si O O O Si Si O O Si Si Si O Si O Si Si O O Si O Si Si O Hf O O Hf Hf Hf O O Hf Hf O O O O Hf O O O O Hf Hf Hf Hf Hf O O O O Hf Hf O O O Hf O Hf O O O Hf Hf O O Hf O O Hf O Hf O O O Hf Hf O O O O O O Hf O O O O O O O O O O O In O Ca O In In O In In O Ca O O O O In O O", "tags": "0110111011010100010100100010011100100001110011011111110100010000010011112111221212211112112211111122211222221222112122222212122111112212221211111111111111111111111", "positions_angstrom": [[2.528, 2.356, 7.85], [2.946, 6.0, 13.129], [10.393, 0.323, 10.648], [9.384, 2.866, 5.577], [1.292, 2.354, 10.192], [8.615, 4.182, 11.925], [6.996, 3.396, 18.949], [5.701, 1.542, 8.235], [4.473, 1.303, 10.432], [1.831, 8.218, 9.875], [9.777, 0.232, 5.847], [0.446, 5.592, 12.011], [1.121, 2.605, 8.624], [5.532, 4.295, 14.008], [4.651, 5.591, 5.307], [5.046, 5.304, 8.462], [5.757, 1.38, 6.622], [9.737, 9.533, 9.882], [10.267, 6.33, 7.663], [4.359, 7.965, 17.547], [6.161, 8.542, 7.965], [0.676, 4.146, 8.467], [2.283, 7.324, 11.122], [8.3, 8.687, 6.295], [2.06, 7.514, 8.448], [2.782, 2.344, 6.231], [2.49, 9.698, 9.84], [6.246, 7.569, 5.522], [6.214, 5.723, 7.43], [8.473, 9.347, 10.972], [0.21, 8.294, 10.081], [9.419, 5.509, 11.481], [2.756, 3.814, 5.544], [6.211, 10.37, 6.148], [6.914, 2.418, 10.557], [10.495, 1.789, 7.783], [9.468, 9.701, 8.301], [2.093, 6.323, 6.138], [4.251, 1.66, 6.009], [4.95, 9.319, 9.996], [0.291, 1.676, 12.722], [6.878, 7.483, 10.246], [6.706, 8.83, 6.468], [8.045, 3.649, 6.164], [3.786, 10.285, 10.751], [5.649, 5.57, 17.823], [3.29, 5.213, 6.126], [6.05, 3.99, 12.485], [2.509, 0.687, 11.821], [4.736, 6.661, 9.312], [7.337, 3.166, 11.96], [5.277, 3.928, 9.349], [3.934, 9.353, 12.15], [8.67, 6.855, 12.014], [1.117, 7.121, 7.177], [7.045, 4.945, 18.476], [1.428, 1.684, 5.583], [7.371, 4.934, 5.335], [9.78, 4.975, 8.429], [1.088, 1.299, 11.385], [6.162, 5.963, 5.824], [6.855, 2.518, 6.187], [9.676, 9.382, 6.731], [8.59, 4.231, 7.604], [10.389, 1.69, 6.151], [5.626, 8.036, 9.372], [3.717, 4.89, 7.656], [0.492, 8.458, 6.485], [7.636, 7.989, 11.558], [9.299, 5.441, 9.872], [5.528, 2.307, 9.66], [1.595, 6.686, 12.502], [3.463, 9.514, 23.393], [3.493, 4.576, 18.003], [3.535, 5.91, 19.64], [4.697, 2.852, 17.416], [1.714, 3.114, 22.963], [1.714, 8.363, 22.96], [0.01, 4.45, 17.719], [6.966, 7.074, 23.329], [1.897, 3.279, 17.534], [3.463, 5.699, 21.862], [5.214, 8.362, 22.961], [4.118, 3.494, 14.216], [1.674, 5.798, 17.866], [8.454, 5.558, 17.885], [6.839, 8.392, 19.141], [-0.032, 0.449, 21.862], [8.906, 0.505, 17.701], [8.966, 8.513, 17.682], [-0.038, 4.264, 23.386], [5.213, 9.829, 21.573], [1.79, 2.053, 19.249], [5.162, 1.853, 19.142], [5.132, 7.296, 19.286], [6.555, 9.633, 14.488], [8.8, 2.024, 19.075], [9.138, 3.034, 17.301], [-0.035, 7.075, 23.329], [3.465, 1.824, 23.335], [1.715, 4.578, 21.571], [7.17, 9.84, 17.636], [1.667, 7.205, 19.279], [8.716, 9.833, 21.569], [1.716, 1.852, 21.381], [8.717, 7.104, 21.375], [8.714, 3.112, 22.956], [-0.035, 9.516, 23.387], [0.02, 9.797, 18.217], [6.961, 4.262, 23.382], [5.211, 1.85, 21.375], [6.965, 1.823, 23.326], [8.762, 7.265, 19.237], [3.335, 9.723, 18.16], [5.214, 7.101, 21.377], [6.845, 0.643, 16.02], [5.212, 3.113, 22.956], [8.713, 4.581, 21.568], [8.72, 1.853, 21.373], [-0.036, 5.698, 21.861], [1.717, 7.1, 21.377], [6.964, 0.446, 21.86], [0.608, 4.575, 15.682], [3.464, 4.265, 23.388], [1.711, 0.508, 17.889], [6.963, 5.698, 21.86], [3.464, 0.447, 21.866], [4.401, 8.541, 14.66], [1.606, 8.491, 17.605], [6.691, 8.488, 16.143], [3.39, 8.491, 19.722], [3.472, 0.666, 19.712], [1.717, 9.827, 21.569], [8.715, 8.365, 22.957], [7.029, 0.84, 19.545], [3.464, 7.073, 23.332], [-0.036, 1.823, 23.332], [5.212, 4.579, 21.566], [-0.063, 0.705, 19.73], [6.965, 9.514, 23.386], [3.544, 5.384, 16.135], [0.064, 3.218, 19.369], [10.386, 5.946, 19.617], [5.308, 0.61, 13.935], [1.077, 7.706, 13.612], [4.467, 7.411, 12.876], [5.592, 5.937, 14.132], [8.33, 2.253, 15.34], [3.51, 3.177, 19.583], [5.146, 6.906, 15.946], [2.311, 3.452, 15.276], [8.452, 9.968, 14.082], [9.09, 0.5, 12.522], [5.083, 1.924, 15.575], [6.975, 5.935, 19.802], [1.702, 6.732, 15.597], [6.508, 3.566, 15.095], [7.819, 2.026, 12.996], [2.896, 1.349, 15.278], [0.001, 8.453, 19.686], [3.331, -0.019, 13.788], [5.13, 10.637, 17.886], [6.57, 8.365, 12.715]]}, "run_times": ["melt and quench of 2 cells with the learned potential PET-MAD, 64 runs (163 atoms): 2,152 to 5,158 s each on 4 vCPUs (AMD EPYC, Intel Xeon).", "r²SCAN relaxation, 127 runs (163 atoms): 127 to 1,056 s each on 16 vCPUs (AMD EPYC, Intel Xeon).", "HSE06 single point, 4 runs (163 atoms): 449 to 488 s each on 16 vCPUs (AMD EPYC)."]}